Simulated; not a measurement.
{"formula": "Nb3Te2", "space_group": "P2_1/m", "property": "plasma frequency and Fermi velocity", "method": {"name": "r²SCAN", "program": "The DFT code and BoltzTraP2 26.3.1", "known_error": "In our tests on 28 metals, its plasma frequencies missed the measured ones by 13% in the median and were mostly too high, most of all in the magnets Fe and FeSn, at 1.7 and 2.6 times the measured."}, "notes": ["BoltzTraP2 interpolated the bands from 672 irreducible k-points. The sums over the Fermi surface are at 300 K, without spin–orbit coupling. The plasma frequency is Drude's, unscreened. All electrons are taken to have one mean free path λ, which isn't calculated. Correlations that make electrons heavier are left out."], "caution": "The crystal's structure or ground state is in some doubt; see the notes after the results.", "structure": {"cell": {"a": 7.178, "b": 3.621, "c": 8.726, "beta": 95.02}, "sites": [["Nb", "2e", 0.0149, 0.25, 0.3756], ["Nb", "2e", 0.0194, 0.25, 0.8761], ["Nb", "2e", 0.6742, 0.25, 0.0997], ["Te", "2e", 0.293, 0.25, 0.6328], ["Te", "2e", 0.2945, 0.25, 0.1565]], "relaxed_in": "r²SCAN", "starting_structure": "a calculated one from the Open Quantum Materials Database"}, "values": {"plasma_frequency_eV": 2.61, "rms_fermi_velocity_1e5_m_per_s": 3.26, "resistivity_times_mean_free_path_1e-16_ohm_m2": 25.8, "lowest_plasma_frequency_eV": 1.96, "highest_plasma_frequency_eV": 3.21, "resistivity_times_mean_free_path_along_best_axis_1e-16_ohm_m2": 17.5, "resistivity_times_mean_free_path_along_worst_axis_1e-16_ohm_m2": 42.8}, "ground_state": {"method": "r²SCAN", "program": "dft", "energy_above_hull_meV_per_atom": 80, "magnetic_order": "none"}, "notes_on_the_results": {"notes": ["The plasma frequency is 3.21 eV along b, 2.49 along [101] and 1.96 at 12° from [10−1], with a root mean square of 2.61. On their own k-mesh, these sums have 0.55 states per eV and atom at the Fermi level.", "The resistivity times λ is 17.5 × 10⁻¹⁶ Ω m² along b, 28.2 at 8° from [101] and 42.8 at 3° from [10−1], with a harmonic mean of 25.8.", "The remaining notes are on the crystal's structure and ground state.", "Another structure of this formula, one from OQMD in space group I4/mmm, lies 77 meV per atom below the crystal."]}, "run_times": {"this_property": ["r²SCAN single point with band energies, 5 runs (10 atoms, 210 k-points): from 11 s (bands at 95 k-points) to 25 s (bands at 672 k-points) on 16 vCPUs (AMD EPYC), summing to 81 s.", "BoltzTraP2, band interpolation and Boltzmann transport, 3 runs (10 atoms, 5 bands): from 3 s (95 irreducible k-points) to 5 s (672 irreducible k-points) on 4 vCPUs (AMD EPYC), summing to 11 s.", "Together these used 22 vCPU-minutes."]}}